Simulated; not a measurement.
{"formula": "C17H15BrO3S", "space_group": "P-1", "property": "spin–orbit splittings at the band edges", "method": {"name": "r²SCAN with spin–orbit coupling", "program": "dft", "known_error": "In our tests on 11 semiconductors with no atom heavier than tellurium, r²SCAN's split-off energies were typically 5% under the measured ones (in Carrier and Wei, arXiv:cond-mat/0403409), while its gaps are usually too narrow, and its spin splittings have had only one test against measurement (Sakano et al., arXiv:1205.3005)."}, "notes": ["The bands, and so the gap, were made self-consistent with spin–orbit coupling, with no atom moved.", "The crystal has an inversion, which with time reversal keeps every level twofold, so no band's spins are split.", "Coordinates of k are in the reciprocal axes of the conventional cell.", "The remaining notes are on the crystal's structure and ground state.", "In a crystal of molecules, the gap in r²SCAN+rVV10 was typically 35 to 45% narrower than by G₀W₀ in our tests."], "values": {"r²SCAN_gap_without_the_coupling_eV": 3.44, "r²SCAN_gap_with_the_coupling_eV": 3.44, "valence_top_at": "near k = (0.21, 0.08, 0.46)", "conduction_bottom_at": "zone-boundary point k = (0, 0.5, 0.5)", "valence_spin_splitting_meV": 0, "valence_spin_splitting_coefficient_α_eV_Å": 0, "conduction_spin_splitting_meV": 0, "conduction_spin_splitting_coefficient_α_eV_Å": 0}, "structure": {"cell": {"a": 7.902, "b": 9.808, "c": 9.97, "alpha": 78.73, "beta": 78.93, "gamma": 77.73}, "sites": [["C", "2i", 0.0292, 0.2943, 0.3944], ["C", "2i", 0.0725, 0.5625, 0.6371], ["C", "2i", 0.0966, 0.186, 0.3202], ["C", "2i", 0.1678, 0.1227, 0.5342], ["C", "2i", 0.1884, 0.072, 0.4094], ["C", "2i", 0.2168, 0.1141, 0.7779], ["C", "2i", 0.237, 0.0496, 0.6507], ["C", "2i", 0.25, 0.3839, 0.9725], ["C", "2i", 0.269, 0.2498, 0.0514], ["C", "2i", 0.2785, 0.6027, 0.1944], ["C", "2i", 0.2844, 0.9366, 0.3973], ["C", "2i", 0.3326, 0.9147, 0.6373], ["C", "2i", 0.3544, 0.8626, 0.5133], ["C", "2i", 0.3967, 0.4319, 0.8929], ["C", "2i", 0.4206, 0.7868, 0.0266], ["C", "2i", 0.4338, 0.1638, 0.0528], ["C", "2i", 0.4373, 0.6527, 0.1082], ["H", "2i", -0.0052, 0.4829, 0.6371], ["H", "2i", 0.0907, 0.185, 0.794], ["H", "2i", 0.1148, 0.547, 0.7372], ["H", "2i", 0.1219, 0.4502, 0.9725], ["H", "2i", 0.188, 0.5463, 0.558], ["H", "2i", 0.1723, 0.6224, 0.1333], ["H", "2i", 0.2241, 0.0335, 0.8697], ["H", "2i", 0.2309, 0.6601, 0.2822], ["H", "2i", 0.3198, 0.1762, 0.7684], ["H", "2i", 0.3029, 0.8927, 0.303], ["H", "2i", 0.3071, 0.49, 0.2352], ["H", "2i", 0.2918, 0.8528, 0.027], ["H", "2i", 0.3899, 0.85, 0.7242], ["H", "2i", 0.3814, 0.537, 0.832], ["H", "2i", 0.4474, 0.0589, 0.1139], ["O", "2i", 0.0711, 0.7163, 0.8897], ["O", "2i", 0.0702, 0.2568, 0.5247], ["O", "2i", 0.1035, 0.0383, 0.1345], ["S", "2i", 0.0826, 0.185, 0.1484], ["Br", "2i", 0.492, 0.6785, 0.5033]], "relaxed_in": "r²SCAN+rVV10", "starting_structure": "a measured one from the Crystallography Open Database"}, "ground_state": {"method": "r²SCAN+rVV10", "program": "dft", "energy_above_hull_meV_per_atom": 208, "magnetic_order": "none"}, "notes_on_the_results": {"notes": ["Without the coupling, neither edge is a threefold level that lies clear of the other bands, so no split-off energy is given."]}, "run_times": {"this_property": ["r²SCAN single point, 2 runs (74 atoms): 14 s (12 k-points) and 42 s (60 k-points) on 16 vCPUs (Intel Xeon).", "r²SCAN single point with band energies, 3 runs (74 atoms, 12 k-points): from 45 s (bands at 45 k-points) to 66 s (bands at 67 k-points) on 16 vCPUs (Intel Xeon), summing to 2.6 min.", "r²SCAN+SOC single point with band energies (74 atoms, 12 k-points, with a search for the band edges over many further k-points): 95 s on 16 vCPUs (Intel Xeon).", "Together these used 82 vCPU-minutes."]}}